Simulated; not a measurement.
{"formula": "Sr2GaSn", "space_group": "Amm2", "property": "electric field gradients and quadrupole couplings", "method": {"name": "r²SCAN", "program": "dft", "known_error": "In our tests on 74 crystals, 83 quadrupole couplings of various elements lay typically 10% from the measured ones, and within 25% four times in five, though small ones can be far off."}, "notes": ["The gradients are for atoms at rest. Vzz is the tensor's principal value of largest size. A coupling is the size of eQVzz/h, for the isotope's tabulated quadrupole moment Q (Stone, IAEA, INDC(NDS)-0833, 2021). A site's number counts its element's sites in the structure's order.", "Spin–orbit coupling is left out, which can move the gradients at and beside Sn. In our tests it moved some heavy elements' by next to nothing, and Bi's in Bi₂Se₃ by over half."], "caution": "Some of these results are doubtful; see the notes after them.", "structure": {"cell": {"a": 4.499, "b": 4.862, "c": 12.084}, "sites": [["Sr", "2a", 0, 0, 0], ["Sr", "2b", 0.5, 0, 0.2792], ["Ga", "2a", 0, 0, 0.712], ["Sn", "2b", 0.5, 0, 0.572]], "relaxed_in": "r²SCAN", "starting_structure": "a guess, made by putting other elements into another crystal's structure, and relaxing or resizing it with learned potentials"}, "values": {"sites": {"Sr1": {"Vzz_1e21_V_per_m2": -1.12, "asymmetry": 0.23, "isotope": "87Sr", "quadrupole_coupling_size_MHz": 8.27, "highest_NQR_line_MHz": 1.37}, "Sr2": {"Vzz_1e21_V_per_m2": 2.06, "asymmetry": 0.24, "isotope": "87Sr", "quadrupole_coupling_size_MHz": 15.2, "highest_NQR_line_MHz": 2.53}, "Ga": {"Vzz_1e21_V_per_m2": -2.54, "asymmetry": 0.03, "Vzz_axis": "along c", "isotope": "69Ga", "quadrupole_coupling_size_MHz": 10.5, "highest_NQR_line_MHz": 5.24}, "Sn": {"Vzz_1e21_V_per_m2": -7.76, "asymmetry": 0.95}}}, "ground_state": {"method": "r²SCAN", "program": "dft", "energy_above_hull_meV_per_atom": 32, "magnetic_order": "none"}, "notes_on_the_results": {"notes": ["By Löwdin's projections, Ga's p orbital along the axis of Vzz holds 0.84 electrons, and the two across it 0.76 each on average. These counts move charge from anions to cations, so they compare only between sites with like neighbours, and to about 0.03 electron. In our tests an imbalance of under 0.2 electron followed the gradient poorly.", "At Sr1, Sr2 and Sn, a coarser mesh of k-points may change the gradient by up to a quarter, or by 0.04 × 10²¹ V/m² where it is small.", "Where the asymmetry is near 1, Vzz's sign and axis say little."]}, "run_times": {"this_property": ["r²SCAN single point with electric field gradients, 2 runs (4 atoms): 17 s (2,940 k-points) and 41 s (8,064 k-points) on 16 vCPUs (AMD EPYC).", "r²SCAN single point (4 atoms, 1,600 k-points): 42 s on 4 vCPUs (AMD EPYC).", "Together these used 18 vCPU-minutes."]}}